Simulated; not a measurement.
{"material": "amorphous HfTiO₄ on GaP", "family": "amorphous insulators on silicon, germanium and other cubic channels", "design": {"channel": "GaP", "host": "Ti", "guest": "Hf", "share": 0.5, "nitrogen": 0}, "what": "one cell of amorphous HfTiO₄", "formula": "Hf17Ti17O68", "method": "Quenched from the melt with the learned potential PET-MAD, which also gave the vibrations, and relaxed with its cell in r²SCAN (our DFT code). The gap with vibrations is from one snapshot, so its difference from the gap at rest is noisy. A gap is at Γ. It passes over one filled level for every 20 anions, and up to as many empty ones that are spread over fewer than ten atoms. The optical permittivity is from r²SCAN in VASP.", "check_against_measurements": {"summary": "This method failed its check, against internal photoemission from one group on 12 channels and photoemission from seven groups on silicon. Between channels, a change in the insulator's conduction edge over the channel's valence edge was 0.68 eV off (root mean square), where 0.5 was allowed and predicting no change gives 0.70. A change of insulator was 0.69 eV off for electrons, against 0.64, and 0.87 for holes, against 0.92. Without silica, both were about twice as far off as predicting no change. Against internal photoemission, the conduction edges of insulators other than silica lay 0.5 eV too low on silicon, on average, and 0.5 eV too high on germanium. Barriers for holes were 0.7 eV too high on average, and Al₂O₃'s and HfO₂'s on silicon 0.9 to 2.3 eV too high. Nine of the alloy channels weren't compared, SiGe among them. The channel's gap, which the barrier for electrons subtracts, is unchecked, as are the density, the permittivity and the bonds.", "properties": {}}, "caveats": ["By our own rule, a cell is partly crystallised if its cations' strongest Bragg peak is over half a perfect crystal's. Glassy ones have 0.15 to 0.4 of it, and some lie between.", "The hybrid's gaps of these glasses can miss those of real films by about 2 eV either way. Silica's is 9.9 eV against a measured 8.9 (Afanas'ev and Stesmans, 2000)."], "quench_ps": 14.1, "partly_crystallised": false, "density_g_cm3": 6.199, "optical_permittivity_zz": 4.474, "gap_ev": {"r2scan": 3.304, "hse06": 4.496, "dielectric_dependent_pbe0": 5.011, "dielectric_dependent_pbe0_with_vibrations": 5.129}, "cations": {"Hf": {"anions_around": 6.294, "median_bond_angstrom": 2.103}, "Ti": {"anions_around": 5.353, "median_bond_angstrom": 1.939}}, "largest_force_left_ev_angstrom": 0.051, "structure_from_learned_potential": {"lattice_angstrom": [[10.954, 0.0, 0.0], [0.0, 10.954, 0.0], [0.0, 0.0, 10.954]], "sites_fractional": [["O", 0.5485, 0.8436, 0.7533], ["Hf", 0.7645, 0.0182, 0.0408], ["Hf", 0.1164, 0.2697, 0.9278], ["Hf", 0.7436, 0.5791, 0.0301], ["O", 0.5417, 0.3095, 0.8041], ["O", 0.8943, 0.2298, 0.6568], ["O", 0.1498, 0.9281, 0.0573], ["Hf", 0.2403, 0.7898, 0.987], ["Hf", 0.5956, 0.0492, 0.5826], ["Ti", 0.4628, 0.7738, 0.6227], ["O", 0.9245, 0.6191, 0.4935], ["O", 0.2628, 0.3041, 0.8097], ["Hf", 0.868, 0.0803, 0.7548], ["Ti", 0.1583, 0.584, 0.1693], ["O", 0.6871, 0.4284, 0.9288], ["O", 0.6379, 0.6494, 0.882], ["O", 0.3268, 0.2887, 0.5281], ["O", 0.8575, 0.6888, 0.9196], ["Ti", 0.4782, 0.2689, 0.4183], ["O", 0.9422, 0.0308, 0.0875], ["Ti", 0.3786, 0.1764, 0.1081], ["Hf", 0.7298, 0.8013, 0.8226], ["O", 0.1182, 0.8545, 0.8404], ["O", 0.7564, 0.1496, 0.9029], ["O", 0.42, 0.5321, 0.2618], ["O", 0.933, 0.9632, 0.6366], ["O", 0.4694, 0.331, 0.0788], ["O", 0.5462, 0.2269, 0.573], ["O", 0.1399, 0.0767, 0.2735], ["Hf", 0.9152, 0.8195, 0.5287], ["O", 0.7194, 0.4722, 0.6639], ["O", 0.2007, 0.6139, 0.331], ["Ti", 0.9077, 0.2072, 0.4966], ["O", 0.2677, 0.8476, 0.337], ["O", 0.2127, 0.5655, 0.6543], ["O", 0.0803, 0.6802, 0.0514], ["O", 0.7483, 0.7165, 0.1596], ["Hf", 0.1982, 0.2319, 0.3881], ["O", 0.7867, 0.7459, 0.6588], ["O", 0.2354, 0.4573, 0.0985], ["O", 0.7587, 0.113, 0.4846], ["O", 0.0409, 0.1146, 0.8585], ["Ti", 0.5914, 0.4747, 0.281], ["O", 0.572, 0.5462, 0.1156], ["O", 0.3583, 0.2479, 0.2866], ["O", 0.7491, 0.7952, 0.4328], ["Hf", 0.7038, 0.1337, 0.3005], ["O", 0.0633, 0.1408, 0.4873], ["O", 0.4998, 0.9031, 0.5153], ["Hf", 0.3213, 0.4926, 0.5187], ["O", 0.0015, 0.5287, 0.2476], ["O", 0.4044, 0.4516, 0.6853], ["Ti", 0.153, 0.7363, 0.7047], ["O", 0.4064, 0.5183, 0.9103], ["O", 0.4074, 0.0332, 0.1787], ["O", 0.5447, 0.0914, 0.389], ["O", 0.9074, 0.3725, 0.4443], ["O", 0.6878, 0.1698, 0.1187], ["O", 0.7077, 0.0013, 0.7141], ["Hf", 0.6211, 0.2632, 0.9657], ["O", 0.5035, 0.7972, 0.2864], ["O", 0.563, 0.6367, 0.635], ["O", 0.6663, 0.5834, 0.3713], ["O", 0.3065, 0.684, 0.127], ["O", 0.3189, 0.7845, 0.6921], ["Ti", 0.4974, 0.9725, 0.8699], ["Ti", 0.2626, 0.4926, 0.804], ["Ti", 0.0381, 0.9639, 0.9448], ["Ti", 0.3574, 0.6879, 0.3114], ["O", 0.482, 0.1254, 0.9654], ["O", 0.9718, 0.9046, 0.3805], ["Hf", 0.5819, 0.4988, 0.7788], ["Ti", 0.0128, 0.6072, 0.9045], ["O", 0.7089, 0.9593, 0.2238], ["Hf", 0.4062, 0.2488, 0.7018], ["O", 0.2932, 0.0609, 0.4478], ["Hf", 0.7305, 0.6056, 0.5484], ["O", 0.4891, 0.4328, 0.4414], ["O", 0.3859, 0.6646, 0.4771], ["Hf", 0.4147, 0.9613, 0.3438], ["O", 0.9807, 0.2698, 0.0569], ["O", 0.6386, 0.9136, 0.9563], ["Ti", 0.4098, 0.493, 0.079], ["O", 0.209, 0.6451, 0.8673], ["O", 0.1092, 0.8135, 0.5585], ["O", 0.0748, 0.3008, 0.2613], ["O", 0.2268, 0.19, 0.0463], ["O", 0.4564, 0.0701, 0.7228], ["O", 0.8698, 0.9302, 0.892], ["Ti", 0.0167, 0.1515, 0.1947], ["O", 0.766, 0.4359, 0.182], ["O", 0.9205, 0.4979, 0.0209], ["O", 0.1571, 0.4165, 0.4586], ["Ti", 0.9237, 0.4033, 0.1574], ["Ti", 0.0103, 0.4954, 0.4165], ["Hf", 0.1384, 0.9512, 0.4227], ["O", 0.8839, 0.1722, 0.2951], ["O", 0.38, 0.8905, 0.9349], ["O", 0.6173, 0.3026, 0.3156], ["O", 0.0957, 0.4473, 0.8681], ["O", 0.0097, 0.6568, 0.7449], ["Ti", 0.6799, 0.7956, 0.2813]]}, "structure_after_r2scan": {"lattice_angstrom": [[11.044, 0.234, 0.06], [0.234, 10.991, 0.104], [0.06, 0.104, 10.899]], "sites_fractional": [["O", 0.5469, 0.845, 0.7521], ["Hf", 0.7633, 0.0111, 0.0394], ["Hf", 0.1153, 0.2678, 0.9167], ["Hf", 0.7464, 0.5707, 0.0265], ["O", 0.544, 0.3102, 0.8014], ["O", 0.8846, 0.2252, 0.6549], ["O", 0.1486, 0.9328, 0.0563], ["Hf", 0.241, 0.7939, 0.9858], ["Hf", 0.5928, 0.0469, 0.5828], ["Ti", 0.4618, 0.7739, 0.6228], ["O", 0.9246, 0.6138, 0.4993], ["O", 0.262, 0.3056, 0.8013], ["Hf", 0.8642, 0.0736, 0.7513], ["Ti", 0.1653, 0.5952, 0.1843], ["O", 0.694, 0.4208, 0.9263], ["O", 0.6397, 0.6452, 0.8791], ["O", 0.3242, 0.2939, 0.5234], ["O", 0.8543, 0.6884, 0.9217], ["Ti", 0.4719, 0.2704, 0.4113], ["O", 0.9377, 0.0348, 0.086], ["Ti", 0.3793, 0.1737, 0.1008], ["Hf", 0.7289, 0.798, 0.8215], ["O", 0.1208, 0.8594, 0.8397], ["O", 0.7544, 0.1433, 0.8994], ["O", 0.4327, 0.551, 0.2516], ["O", 0.93, 0.9595, 0.6291], ["O", 0.4704, 0.3236, 0.0793], ["O", 0.5442, 0.2269, 0.5657], ["O", 0.1378, 0.0778, 0.2727], ["Hf", 0.9165, 0.8137, 0.526], ["O", 0.7232, 0.4682, 0.6636], ["O", 0.2203, 0.6008, 0.3484], ["Ti", 0.8979, 0.2034, 0.4944], ["O", 0.2698, 0.8512, 0.3487], ["O", 0.2101, 0.5678, 0.654], ["O", 0.0817, 0.6837, 0.0531], ["O", 0.7394, 0.7081, 0.1557], ["Hf", 0.1933, 0.2327, 0.3898], ["O", 0.7858, 0.7458, 0.6561], ["O", 0.2472, 0.4726, 0.115], ["O", 0.7531, 0.1099, 0.4842], ["O", 0.0368, 0.1152, 0.8532], ["Ti", 0.595, 0.475, 0.2846], ["O", 0.5815, 0.5273, 0.1114], ["O", 0.3508, 0.2471, 0.2851], ["O", 0.754, 0.7905, 0.4271], ["Hf", 0.7022, 0.1295, 0.2991], ["O", 0.0573, 0.1405, 0.4869], ["O", 0.4979, 0.906, 0.5168], ["Hf", 0.3089, 0.4999, 0.5089], ["O", 0.0102, 0.5329, 0.2533], ["O", 0.4055, 0.4557, 0.6805], ["Ti", 0.1543, 0.7386, 0.7073], ["O", 0.4096, 0.5127, 0.9114], ["O", 0.4034, 0.0318, 0.1778], ["O", 0.541, 0.0917, 0.3848], ["O", 0.8903, 0.3696, 0.4438], ["O", 0.6856, 0.1646, 0.1169], ["O", 0.7061, 0.9977, 0.7146], ["Hf", 0.6234, 0.2605, 0.9618], ["O", 0.5052, 0.8031, 0.2907], ["O", 0.567, 0.6376, 0.6372], ["O", 0.6674, 0.58, 0.3762], ["O", 0.2936, 0.7079, 0.1436], ["O", 0.3194, 0.7848, 0.6942], ["Ti", 0.4966, 0.9715, 0.8683], ["Ti", 0.2664, 0.4943, 0.8038], ["Ti", 0.036, 0.9671, 0.9441], ["Ti", 0.3665, 0.6985, 0.3158], ["O", 0.4834, 0.1245, 0.9635], ["O", 0.9751, 0.9014, 0.3779], ["Hf", 0.5845, 0.4977, 0.7766], ["Ti", 0.0162, 0.6115, 0.914], ["O", 0.7121, 0.955, 0.2227], ["Hf", 0.4101, 0.2575, 0.6971], ["O", 0.2858, 0.0643, 0.4513], ["Hf", 0.7332, 0.6044, 0.5496], ["O", 0.478, 0.4344, 0.43], ["O", 0.3918, 0.6661, 0.4817], ["Hf", 0.4101, 0.9677, 0.3481], ["O", 0.988, 0.2711, 0.0558], ["O", 0.6391, 0.9123, 0.9542], ["Ti", 0.4192, 0.4858, 0.0797], ["O", 0.2161, 0.6469, 0.8692], ["O", 0.1083, 0.8107, 0.5584], ["O", 0.0634, 0.3012, 0.2649], ["O", 0.2299, 0.1962, 0.036], ["O", 0.4573, 0.0754, 0.7223], ["O", 0.8724, 0.9269, 0.8922], ["Ti", 0.0114, 0.1484, 0.1935], ["O", 0.7802, 0.4345, 0.1882], ["O", 0.9274, 0.5009, 0.0219], ["O", 0.1438, 0.4113, 0.4656], ["Ti", 0.937, 0.4059, 0.1614], ["Ti", 0.9985, 0.4842, 0.4201], ["Hf", 0.1324, 0.955, 0.4288], ["O", 0.8804, 0.166, 0.2968], ["O", 0.3791, 0.8924, 0.935], ["O", 0.6156, 0.3012, 0.3124], ["O", 0.1049, 0.4523, 0.8761], ["O", 0.0134, 0.6672, 0.7526], ["Ti", 0.6801, 0.7936, 0.2786]]}, "run_times": ["r²SCAN and HSE06 on the channel's crystal in our DFT code (8 atoms): 15 s on 16 vCPUs (AMD EPYC).", "melt, quench and vibrations of the glass with PET-MAD, 6 runs (102 atoms): 2,140 to 2,190 s each on 4 vCPUs (AMD EPYC).", "r²SCAN relaxation of the glass in our DFT code, 6 runs (102 atoms): 198 to 529 s each on 16 vCPUs (AMD EPYC, Intel Xeon).", "levels of the glass in our DFT code, once with HSE06 and twice with dielectric-dependent PBE0, 6 runs (102 atoms): 435 to 1,007 s each on 16 vCPUs (AMD EPYC, Intel Xeon).", "melt and quench of the insulator on the channel with PET-MAD, 10 runs (220 atoms): 542 to 1,390 s each on 16 vCPUs (AMD EPYC, Intel Xeon).", "r²SCAN relaxation of the stack in our DFT code, 10 runs (220 atoms): 219 to 603 s each on 16 vCPUs (AMD EPYC, Intel Xeon)."]}